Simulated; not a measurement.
{"formula": "BaTi4O9", "space_group": "Pmmn", "property": "a calculation that gave no result", "of": {"calculation": "a search for hops in a learned potential", "settings": {"ion": "O", "by": "vacancy"}}, "method": {"name": "a search for hops in a learned potential, for the crystal as relaxed in r²SCAN", "program": "UPET 0.3.1, and the DFT code"}, "notes": ["The remaining notes are on the crystal's structure and ground state.", "In a wide-gap oxide of Ti, V, Nb, Ta, Mo or W, the gap in r²SCAN is typically 0 to 15% below the measured edge of absorption, by our tests."], "structure": {"origin_choice": 2, "cell": {"a": 3.786, "b": 14.571, "c": 6.323}, "sites": [["Ba", "2a", 0.25, 0.25, 0.2118], ["Ti", "4e", 0.25, 0.538, 0.695], ["Ti", "4e", 0.25, 0.6284, 0.248], ["O", "2b", 0.25, 0.75, 0.1604], ["O", "4e", 0.25, 0.0104, 0.3485], ["O", "4e", 0.25, 0.0994, 0.7593], ["O", "4e", 0.25, 0.5956, 0.938], ["O", "4e", 0.25, 0.6511, 0.5431]], "relaxed_in": "r²SCAN", "starting_structure": "a calculated one from the Materials Project"}, "ground_state": {"method": "r²SCAN", "program": "dft", "energy_above_hull_meV_per_atom": 9, "magnetic_order": "none"}, "notes_on_the_results": {"notes": ["No barrier is given for O by vacancies, since the search in the learned potential failed to reach the saddle of a hop that may decide the barrier, and a second search, in PET-OMat, gave no sound path either. So DFT had no sound path to calculate. The search ran in the learned potential PET-MAD, in a supercell of 112 atoms that repeats every 9.9 Å, with the crystal's lattice held. The vacancy and its saddles were then relaxed again in a cell of 224 atoms (12.7 Å), whose energies are given. The potential has no notion of charge. The vacancy is lowest at O5. It is 0.11 eV higher at O4, 0.21 eV higher at O3, 0.83 eV higher at O1 and 1.26 eV higher at O2. Energies are counted from the vacancy's lowest form. The vacancy's lowest hops are one from O5 to O5, of 2.88 Å along b, with its saddle at 0.93 eV; one from O5 to O3, of 2.79 Å, at 1.06 eV; one from O4 to O3, of 2.69 Å, at 1.19 eV; one from O5 to O1, of 2.82 Å in the bc plane, at 1.34 eV; one from O4 to O1, of 2.65 Å in the bc plane, at 1.37 eV. Of 23 candidate hops, 12 were followed to a saddle. As the potential relaxes them, without DFT, the hops that it followed to a saddle cross the crystal along a at 1.06 eV, which is at best an upper limit. That figure doesn't count as a value. Halfway along, and roughly relaxed by the potential in the smaller cell, 2 hops whose saddles weren't reached lie at 0.05 eV (though its saddle is probably over 0.10) and 2.15 eV. The search broke down there, so that is no result. The search was then repeated with PET-OMat as the potential. As the potential relaxes them, without DFT, the hops that it followed to a saddle cross the crystal along a at 1.12 eV, which is at best an upper limit. That figure doesn't count as a value. Halfway along, and roughly relaxed by the potential in the smaller cell, 2 hops whose saddles weren't reached lie at 0.07 eV and 0.48 eV. The search broke down there, so that is no result. Every barrier, place, length and energy here, but the perfect crystal's, comes from structures that the learned potential relaxed and DFT didn't. Fixed settings of the search for hops, unless a run says otherwise: BFGS relaxes the defect's forms to 0.015 eV/Å or for 150 steps, whichever comes first. Each hop is first relaxed halfway along, in up to 5 of the roomiest ways past the atoms in between. Only hops that may bear on a barrier, and a few more, get a band, by one of those ways. Another way gets one only if its middle lies below that band's top, so a lower way can be missed. A band starts with 5 to 9 images between its ends, and has springs of 1 eV/Å² and the improved tangent. FIRE moves it to 0.3 eV/Å or for 25 steps, and then, with its top image climbing and looser limits for the others, to 0.04 eV/Å or for 80 steps. A band that passes a resting place is split there. A top image that hasn't settled is then moved on its own, by BFGS. A hop is given up if its ends relax to other places, if over 0.12 eV/Å is left on its top image, or if an atom jumps over 2.2 Å between images. In a larger cell BFGS relaxes each form and saddle to 0.01 eV/Å or for 110 steps, with a saddle kept from moving along its band. Any band still running 120 minutes into the search is stopped, and so is any relaxation at 180 minutes. Within one search, any second potential only recalculates the energies, with no atom moved, and its figures aren't given here."]}, "run_times": {"this_calculation": ["The learned potential PET-MAD, relaxations and nudged elastic bands for a vacancy's hops, then single points of the smaller cell in PET-OMat (111 atoms, at least 12 paths, minima and saddles relaxed again with 223 atoms): 64 min on 16 vCPUs (AMD EPYC).", "The learned potential PET-OMat, relaxations and nudged elastic bands for a vacancy's hops, then single points of the smaller cell in PET-MAD (111 atoms, at least 9 paths, minima and saddles relaxed again with 223 atoms): 26 min on 16 vCPUs (AMD EPYC).", "Together these used 24 vCPU-hours."]}}